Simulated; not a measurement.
{"formula": "Pt2AuGa", "space_group": "P4/mmm", "property": "relaxed structure and formation energy", "method": {"name": "r²SCAN", "program": "our DFT code", "known_error": "On alloys and other crystals with few anions or none in our tests, it missed measured formation enthalpies by 0.05 eV per atom and volumes by 1.5% on average. Its competing phases and elements may have used one too. Put on one zero, their energies agreed within 0.13 meV per atom in nine of ten, but about one magnetic run in fifty ended in another state."}, "notes": ["A learned potential took the relaxation's first steps, and DFT finished it. No distortion of lower symmetry was looked for, except any that an order of spins or orbitals brings, so the crystal may be unstable against one.", "The values with spin–orbit coupling rest on a further run, with no atom moved. All the others leave it out. In our tests on six compounds, our DFT code and VASP differed by 0.01 eV per atom on average in the coupling's effect on the formation energy.", "The hull is built from a list of measured and predicted phases of these elements, in the same method. Most of those were relaxed by a learned potential and then loosely by DFT, which in a few left the potential's cell as it was.", "In our tests the cohesive energies of 22 transition metals missed by 0.4 eV per atom on average, and a compound carries its elements' errors in proportion.", "The states at the Fermi level are averaged over about 0.1 eV.", "The formation energy is relative to fcc Pt, fcc Au and α-Ga.", "Our list of phases has no other structure of this formula, so none was compared."], "structure": {"cell": {"a": 4.02, "c": 3.84}, "sites": [["Pt", "2e", 0, 0.5, 0.5], ["Au", "1a", 0, 0, 0], ["Ga", "1c", 0.5, 0.5, 0]], "relaxed_in": "r²SCAN", "before_relaxation": {"source": "a calculated one from the Alexandria database", "space_group": "P4/mmm", "cell": {"a": 4.066, "c": 3.869}, "sites": [["Pt", "2e", 0, 0.5, 0.5], ["Au", "1a", 0, 0, 0], ["Ga", "1c", 0.5, 0.5, 0]]}}, "values": {"formation_energy_eV_per_atom": -0.349, "energy_above_hull_meV_per_atom": 84, "cohesive_energy_eV_per_atom": 4.75, "band_gap_eV": 0.0, "states_at_fermi_level_per_eV_per_atom": 0.11, "unenhanced_sommerfeld_coefficient_mJ_per_K2_per_mol_of_atoms": 0.26, "density_g_per_cm3": 17.58, "volume_Å3_per_atom": 15.51, "magnetic_order": "none", "formation_energy_with_spin_orbit_eV_per_atom": -0.331, "band_gap_with_spin_orbit_eV": 0.0, "states_at_fermi_level_with_spin_orbit_per_eV_per_atom": 0.14, "dimensions_of_bonding": 3, "is_polar": false, "nearest_neighbours_Å": {"Pt–Au": 2.78, "Pt–Ga": 2.78}, "neighbours": {"Pt": "4 Au at 2.78 Å, 4 Ga at 2.78 Å and 4 Pt at 2.84 Å [cuboctahedron]", "Au": "8 Pt at 2.78 Å and 4 Ga at 2.84 Å [cuboctahedron]", "Ga": "8 Pt at 2.78 Å and 4 Au at 2.84 Å [cuboctahedron]"}, "shortest_distances_of_other_pairs_Å": {"Au–Au": 3.84, "Ga–Ga": 3.84}, "lowest_mixture_of_other_formulas": [{"formula": "Pt2Ga", "space_group": "Pnma", "share_of_atoms": 0.75, "formation_energy_eV_per_atom": -0.576, "structure_is_by_analogy": true}, {"formula": "Au", "share_of_atoms": 0.25}], "energy_above_that_mixture_meV_per_atom": 84}, "notes_on_the_results": {"notes": ["The relaxed crystal is itself among the listed phases, one built by analogy with a form of Pt₂CuGa.", "No lower state came from starting with parallel spins.", "Its electrons could fill whole bands, but these overlap the next by at least 0.87 eV."]}, "run_times": {"relaxation_and_ground_state": ["The learned potential PET-MAD, first guess at the structure, which DFT may not use (4 atoms): 13 s on 4 vCPUs (Intel Xeon).", "Our DFT code, r²SCAN single point, 4 runs (4 atoms): from 6 s (490 k-points, light settings) to 8 s (490 k-points, spin-polarised, light settings) on 4 vCPUs (AMD EPYC), summing to 28 s.", "Our DFT code, r²SCAN relaxation (4 atoms, 588 k-points, 5 steps): 12 s on 4 vCPUs (AMD EPYC).", "Our DFT code, r²SCAN relaxation (4 atoms, 3,380 k-points, 5 steps): 8 s on 16 vCPUs (AMD EPYC).", "Our DFT code, r²SCAN single point with band energies (4 atoms, 686 k-points, bands at 307 k-points): 11 s on 4 vCPUs (AMD EPYC).", "Our DFT code, r²SCAN single point with density of states (4 atoms, 2,304 k-points): 12 s on 4 vCPUs (AMD EPYC).", "Our DFT code, r²SCAN+SOC single point with density of states (4 atoms, 2,304 k-points): 14 s on 16 vCPUs (AMD EPYC).", "Together these used 11 vCPU-minutes."]}}